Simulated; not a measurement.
{"formula": "BP", "space_group": "P6_3mc", "property": "shifts of the vibrations at Γ with pressure", "method": {"name": "harmonic modes at Γ, from force constants by perturbation theory in r²SCAN, in cells with 2% less and more volume, with the shape and atoms relaxed", "program": "The DFT code, with our own scripts for the modes and their slopes", "known_error": "In our tests on 14 insulators without moments, half of 62 measured slopes, all under 10 cm⁻¹ per GPa, were met within 0.4, and nine in ten within 1.1."}, "notes": ["A Grüneisen parameter is −d ln ν/d ln V, and a slope is that times the frequency over the bulk modulus, both at zero pressure and 0 K.", "Polar modes are taken at their transverse frequencies.", "In our tests, two codes' Grüneisen parameters differed by up to 0.15 for lines above 170 cm⁻¹, and mostly by up to 0.4 for those from 90 to 150, and none under 90 was compared.", "The remaining notes are on the crystal's structure and ground state.", "A real form can lie above another if it is made at high pressure or temperature. DFT can also misrank two forms, as r²SCAN puts rutile above anatase, and hcp Co above bcc.", "The gap in r²SCAN is typically 20 to 30% too narrow, by our tests."], "values": {"highest_mode_slope_cm-1_per_GPa": 4.8, "highest_mode_gruneisen_parameter": 0.99, "least_gruneisen_parameter_of_modes_from_50_cm-1": -0.19, "modes": [{"frequency_cm-1": 224, "symmetry": "E2", "allowed_in": "Raman", "gruneisen_parameter": -0.19, "slope_cm-1_per_GPa": -0.3, "kinetic_energy_and_motion": "P 76%, B 24%"}, {"frequency_cm-1": 521, "symmetry": "B1", "allowed_in": "neither Raman nor infrared", "gruneisen_parameter": 1.05, "slope_cm-1_per_GPa": 3.2, "kinetic_energy_and_motion": "P 100%"}, {"frequency_cm-1": 770, "symmetry": "B1", "allowed_in": "neither Raman nor infrared", "gruneisen_parameter": 1.1, "slope_cm-1_per_GPa": 5.0, "kinetic_energy_and_motion": "B 100%"}, {"frequency_cm-1": 771, "symmetry": "E2", "allowed_in": "Raman", "gruneisen_parameter": 1.18, "slope_cm-1_per_GPa": 5.3, "kinetic_energy_and_motion": "B 76%, P 24%; stretches B–P"}, {"frequency_cm-1": 806, "symmetry": "A1", "allowed_in": "Raman and infrared", "gruneisen_parameter": 1.03, "slope_cm-1_per_GPa": 4.9, "kinetic_energy_and_motion": "B 74%, P 26%; stretches B–P"}, {"frequency_cm-1": 815, "symmetry": "E1", "allowed_in": "Raman and infrared", "gruneisen_parameter": 0.99, "slope_cm-1_per_GPa": 4.8, "kinetic_energy_and_motion": "B 74%, P 26%; stretches B–P"}], "bulk_modulus_GPa": 170, "percent_change_of_axes_for_1_percent_of_volume": {"a": 0.34, "c": 0.33}}, "measured": ["Measured on BP (F-43m): bulk modulus 173 GPa.", "Measured on BP (zinc blende, F-43m): bulk modulus 173 GPa (elastic measurements).", "Measured on BP (F-43m): bulk modulus 172 GPa."], "structure": {"cell": {"a": 3.191, "c": 5.295}, "sites": [["B", "2b", "1/3", "2/3", 0], ["P", "2b", "1/3", "2/3", 0.3742]], "relaxed_in": "r²SCAN", "starting_structure": "a calculated one from the Materials Project"}, "ground_state": {"method": "r²SCAN", "program": "dft", "energy_above_hull_meV_per_atom": 14, "magnetic_order": "none"}, "notes_on_the_results": {"notes": ["A separate calculation of its harmonic spectrum, by frozen waves, found no imaginary mode at its own wavevectors.", "The remaining notes are on the crystal's structure and ground state.", "The crystal lies 14 meV per atom above another structure of this formula, a measured one (COD 9008835) in space group F-43m."]}, "run_times": {"this_property": ["r²SCAN relaxation in a fixed cell, 5 runs (4 atoms, 1,008 k-points): from 6 s (2 steps) to 8 s (3 steps) on 4 vCPUs (AMD EPYC), summing to 34 s.", "r²SCAN DFPT Γ-point phonons with their ground state, 3 runs (4 atoms, 405 k-points): 8 to 9 s each on 4 vCPUs (AMD EPYC), summing to 25 s.", "Together these used 3.9 vCPU-minutes."]}}